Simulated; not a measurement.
{"formula": "AgCo3(HPO4)2(PO4)", "space_group": "C2/c", "property": "band gap", "method": {"name": "HSE06, without phonons or spin–orbit coupling", "program": "dft", "known_error": "In our tests on 44 magnetic insulators of 3d metals, HSE06 missed the measured gap, mostly an edge of absorption, by 0.7 eV on average, and was usually too wide."}, "notes": ["The least direct gap is taken within one spin.", "Excitations within a partly filled d shell can absorb light far below this gap.", "Coordinates of k are in the reciprocal axes of the conventional cell.", "The remaining notes are on the crystal's structure and ground state.", "r²SCAN+U can choose the wrong magnetic order, or give one to a crystal that really has none."], "caution": "The crystal's structure or ground state is in some doubt; see the notes after the results.", "structure": {"cell": {"a": 11.969, "b": 12.201, "c": 6.513, "beta": 114.28}, "sites": [["Ag", "4e", 0, 0.0415, 0.25], ["Co", "4e", 0, 0.7221, 0.25], ["Co", "8f", 0.2118, 0.1634, 0.6217], ["H", "8f", 0.1171, 0.4905, 0.8107], ["P", "4e", 0, 0.3191, 0.25], ["P", "8f", 0.2195, 0.1122, 0.1107], ["O", "8f", 0.0354, 0.2451, 0.4625], ["O", "8f", 0.1076, 0.3934, 0.2678], ["O", "8f", 0.1405, 0.4072, 0.8438], ["O", "8f", 0.1564, 0.1727, 0.8867], ["O", "8f", 0.161, 0, 0.1028], ["O", "8f", 0.2162, 0.1802, 0.3046]], "relaxed_in": "r²SCAN+U (U = 2.3 eV on Co)", "starting_structure": "a measured one from the Crystallography Open Database"}, "values": {"band_gap_eV": 4.4, "gap_type": "between opposite spins", "valence_top_at": "zone-boundary point k = (0, 1, 0)", "conduction_bottom_at": "Γ", "least_direct_gap_eV": 4.46, "least_direct_gap_at": "zone-boundary point k = (0, 1, 0)", "sizes_of_the_largest_moments_within_atomic_spheres_μB": {"Co": 2.68}}, "ground_state": {"method": "r²SCAN+U", "program": "dft", "energy_above_hull_meV_per_atom": 0, "band_gap_eV": 3.16, "magnetic_order": "ferrimagnetic", "kind_of_order_is_decided_in_this_method": false}, "notes_on_the_results": {"notes": ["The valence top is in the minority spin, and the conduction bottom in the other.", "The remaining notes are on the crystal's structure and ground state.", "The magnetic order is undecided, since the lowest states are too close to rank with confidence."]}, "run_times": {"this_property": ["HSE06 single point with band energies (42 atoms, 12 k-points, bands at 4 k-points, spin-polarised): 2.4 min on 16 vCPUs (AMD EPYC)."]}}